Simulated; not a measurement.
{"formula": "C15H10CdO6", "space_group": "P2/c", "property": "point defect", "of": {"defect": "O vacancy", "site": ["O", "2e", 0, 0.5066, 0.25]}, "method": {"name": "DD-RSH-CAM supercell at one k-point, with the atoms held where r²SCAN+rVV10 left them after a search in PBEsol, and corrected for its size", "program": "VASP 6.6.1, with our DFT code for the band gap and the permittivities, and pydefect 0.10.1 for the correction", "known_error": "Seven anion vacancies' levels were 0.2 eV from measured ones on average."}, "notes": ["Charges from +2 to −2 were calculated, in a supercell of 128 atoms whose images lie 9.2 Å apart. There, at one mean-value k-point, away from Γ, VASP relaxed 17 defect structures with PBEsol, and then, with r²SCAN+rVV10, the best at each charge that the defect held. A relaxation stops, often at its first step in the second functional, once it is predicted to gain under 4 meV more in the first or 8 meV in the second, and that gain is counted. One that runs out of steps may have up to 50 meV left. The size correction (after Kumagai and Oba) uses a static permittivity of 4.4 to 6.8 by axis. Of three sites it is on the one that is lowest at a charge of 0, by 0.48 and 0.58 eV in PBEsol. Its other charges were started only there, and on another site its levels may differ. Of the four sites that O has, only three were calculated.", "Only the nearest neighbours are listed, so longer bonds may be left out.", "In our tests on nine oxides of Zn, Cd or main-group metals, DD-RSH-CAM's gap was always wider than the measured one, by 0.7 eV on average. So this gap may be too wide, and levels may lie nearer one edge or both than is given.", "The remaining notes are on the crystal's structure and ground state.", "The gap in r²SCAN+rVV10 is typically 20 to 30% too narrow, by our tests."], "caution": "Some of these results are doubtful; see the notes after them.", "structure": {"cell": {"a": 14.846, "b": 6.316, "c": 6.712, "beta": 102.76}, "sites": [["Cd", "2e", 0, 0.1551, 0.25], ["H", "4g", 0.0382, 0.3981, 0.8491], ["H", "4g", 0.1816, 0.4571, 0.1354], ["H", "4g", 0.3149, 0.1041, 0.4844], ["H", "4g", 0.3344, 0.3708, 0.7495], ["H", "4g", 0.4662, 0.0673, 0.0954], ["C", "2f", 0.5, 0.475, 0.25], ["C", "4g", 0.1487, 0.0574, 0.9842], ["C", "4g", 0.239, 0.1649, 0.0539], ["C", "4g", 0.2442, 0.3725, 0.1276], ["C", "4g", 0.3196, 0.0559, 0.0435], ["C", "4g", 0.3294, 0.4683, 0.1925], ["C", "4g", 0.4047, 0.1526, 0.1081], ["C", "4g", 0.4108, 0.3589, 0.1856], ["O", "2e", 0, 0.5066, 0.25], ["O", "2f", 0.5, 0.6692, 0.25], ["O", "4g", 0.0735, 0.1624, 0.9694], ["O", "4g", 0.147, 0.1349, 0.435]], "relaxed_in": "r²SCAN+rVV10", "starting_structure": "a measured one from the Crystallography Open Database"}, "values": {"host_band_gap_eV": 4.61, "stable_charges": null, "transition_levels": [{"charges": "+2/0", "above_valence_band_eV": null, "below_conduction_band_eV": null}]}, "ground_state": {"method": "r²SCAN+rVV10", "program": "our DFT code", "energy_above_hull_meV_per_atom": 177, "magnetic_order": "none"}, "notes_on_the_results": {"notes": ["VASP then ran DD-RSH-CAM on two of the defect's structures and on the perfect cell, with the atoms held. Those are the states that were stable in r²SCAN or might become so, and the hybrid hasn't tested any other charge. The valence-band top is the perfect cell's highest level, moved by r²SCAN's step from its k-point to the true top, and the gap of 4.6 eV is DD-RSH-CAM's by our DFT code. DD-RSH-CAM's share of exact exchange falls from 100% at short range to 32% at long range, which is the inverse of the crystal's electronic permittivity, and is half way between at 0.4 Å.", "As the Fermi level rises through the gap, the defect's charge seems to go from +2 to 0. (+2/0) isn't settled: at a charge of +1, its electron might trap itself in so polar a crystal, and no distortion that would trap it was calculated. Whatever that state's energy, the charges +2 and 0 cross 2.31 eV above the valence-band top and 2.30 eV below the conduction-band bottom. The charge of 0 may not be stable at all, since the state at a charge of +1 may lie lower. No negative state was found to be stable in the gap.", "Counting from the valence-band top, the study from r²SCAN+rVV10's energies, in HSE06's gap of 3.3 eV, has (+2/0) unsettled at 1.31 eV.", "At a charge of 0, its 2 nearest H (at first 0.98 Å away) move about 0.6 Å inwards, and two H have formed a bond of 0.75 Å. At a charge of +2, one H atom nearby moves 1.3 Å away from the site, and then has 1 O at 0.99 Å, while one other H atom moves 1.3 Å away from the site, and 4 atoms have between them formed 2 H–O bonds of 0.99 Å.", "At a charge of +2, DD-RSH-CAM leaves a force of 1.4 eV/Å, net of any in the perfect cell, on an atom, so that state might gain up to some tenths of an eV by relaxing.", "The remaining notes are on the crystal's structure and ground state.", "Its volume ends 7% smaller and its cell's c ends 6% shorter than in the measured structure from which it began. The calculation leaves out thermal and zero-point expansion."]}, "run_times": {"this_property": ["Our DFT code, r²SCAN DFPT permittivity and Born charges with their ground state (64 atoms, 32 k-points, further k-points of its own for the field's response): 35 s on 16 vCPUs (Intel Xeon).", "Our DFT code, RPA@r²SCAN dielectric matrix at one q-point with its ground state (64 atoms, 2 k-points, 2,561 empty bands, 100 eV screening cutoff): 5.0 min on 16 vCPUs (Intel Xeon).", "Our DFT code, DD-RSH-CAM single point (64 atoms, 18 k-points): 2.3 min on 32 vCPUs (Intel Xeon).", "Our DFT code, DD-RSH-CAM's screened stand-in single point with band energies (64 atoms, 18 k-points, bands at 2 k-points): 5.6 min on 32 vCPUs (Intel Xeon).", "Our DFT code, r²SCAN single point, 2 runs (64 atoms): 11 s (18 k-points) and 22 s (72 k-points) on 16 vCPUs (AMD EPYC).", "Our DFT code, r²SCAN single point with band energies, 3 runs (64 atoms): from 14 s (18 k-points, bands at 22 k-points) to 28 s (18 k-points, bands at 56 k-points) on 16 vCPUs, summing to 63 s.", "Our DFT code, HSE06 single point with band energies (64 atoms, 18 k-points, bands at 2 k-points): 3.5 min on 32 vCPUs (Intel Xeon).", "Our DFT code, r²SCAN DFPT Γ-point phonons, permittivity and Born charges with their ground state (64 atoms, 32 k-points, further k-points of its own for the field's response): 5.3 min on 16 vCPUs (Intel Xeon).", "pydefect, finite-size charge corrections, 14 runs: 2 to 4 s each on 4 vCPUs (AMD EPYC), summing to 39 s.", "Its runs, timed or not, include those on the perfect crystal, and the semilocal search for the defect's structures."]}}